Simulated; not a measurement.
{"formula": "MgCrRu2", "space_group": "P4/mmm", "property": "Mössbauer parameters", "of": {"nucleus": "99Ru"}, "method": {"name": "r²SCAN", "program": "dft", "known_error": "In our tests its isomer shifts missed 11 measured ones by 0.06 mm/s on average, of a range of 1.9."}, "notes": ["The parameters are for atoms at rest. Velocities are for the γ ray of 89.4 keV. The coupling is eQVzz, for the excited level's tabulated quadrupole moment Q of +231 mb (Stone, IAEA, INDC(NDS)-0833, 2021).", "The hyperfine field rests on the calculated magnetic order, leaves out its orbital and dipolar parts, which can be as large, and isn't given as a value. In our tests on two oxides, with parallel spins, it was 0.9 and 2.9 times the measured one.", "The isomer shift is against Ru metal, from the density at the nucleus by a straight line that is fitted to the measured shifts of 11 sites. Four of those are complex ions, which we calculated in salts of our own choice. We haven't compared this nucleus's calculated couplings with measured ones.", "The gradients are those of the magnetic state, whose order, uneven filling of the orbitals or slight distortion can give a site a gradient or an asymmetry that the structure's symmetry forbids.", "The remaining notes are on the crystal's structure and ground state.", "r²SCAN puts the magnetic metals Cr, Fe and Co too low in energy beside many of their compounds, so one that has been made can seem unstable, most of all where that element is among its competing phases.", "r²SCAN can give a metal moments that are too large, or that the real one lacks, and can choose the wrong order."], "caution": "The crystal's structure or ground state is in some doubt; see the notes after the results.", "values": {"sites": {"Ru": {"isomer_shift_mm_per_s": -0.11, "quadrupole_coupling_mm_per_s": 0.07, "Vzz_1e21_V_per_m2": 0.89, "asymmetry": 0, "Vzz_axis": "along c", "contact_hyperfine_field_T": null}}}, "structure": {"cell": {"a": 2.951, "c": 6.326}, "sites": [["Mg", "1a", 0, 0, 0], ["Cr", "1b", 0, 0, 0.5], ["Ru", "2h", 0.5, 0.5, 0.2746]], "relaxed_in": "r²SCAN", "starting_structure": "a calculated one from the Alexandria database"}, "ground_state": {"method": "r²SCAN", "program": "dft", "energy_above_hull_meV_per_atom": 117, "magnetic_order": "antiferromagnetic", "kind_of_order_is_decided_in_this_method": false}, "notes_on_the_results": {"notes": ["At Ru the calculation gives a contact hyperfine field of size 5.1 T.", "By Löwdin's projections, Ru's d orbitals hold 7.55 electrons, and dxy + dx²−y² − (dxz + dyz)/2 − dz² is −0.06, with z along the axis of Vzz. These counts move charge from anions to cations, so they compare only between sites with like neighbours, and to about 0.03 electron. A positive imbalance makes Vzz more positive, but uneven p orbitals, which aren't counted, often outweigh it.", "The remaining notes are on the crystal's structure and ground state.", "The magnetic order is undecided, since the lowest states are too close to rank with confidence."]}, "run_times": {"this_property": ["r²SCAN single point with electric field gradients, 2 runs (8 atoms, spin-polarised): 25 s (1,734 k-points) and 37 s (3,528 k-points) on 16 vCPUs (AMD EPYC).", "r²SCAN single point (8 atoms, 2,048 k-points, spin-polarised): 33 s on 16 vCPUs (AMD EPYC).", "Together these used 25 vCPU-minutes."]}}